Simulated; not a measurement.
{"title": "A matched pair for the selective deposition of Mo: MoCl₅, with Si(nPr)(OMe)₃ as the inhibitor, on TiSi₂(001) and on SiO₂", "precursor": "MoCl₅ [molybdenum pentachloride]", "inhibitor": "Si(nPr)(OMe)₃ [trimethoxy(propyl)silane]", "co-reactant": "H₂ [hydrogen]", "series": ["Selective deposition: MoCl₅ [molybdenum pentachloride], after Si(nPr)(OMe)₃ [trimethoxy(propyl)silane], on two surfaces. The first is each member in turn, and the second is amorphous SiO₂ with 4.1 OH per nm²", "Selective deposition: MoCl₅ [molybdenum pentachloride], after each inhibitor, on two surfaces. The first is bare C54-TiSi₂(001), and the second is amorphous SiO₂ with 4.1 OH per nm²"], "method": "Plane-wave PAW DFT, on periodic slabs. Learned potentials quenched any glass and proposed the poses and paths, and r²SCAN+rVV10 refined the lowest, so it gives the structures, bond lengths and charges. The other functionals' energies are single points on those structures, with hybrids only where the slab has a gap. A lower pose or path may exist, and only a few sorts of first reaction were searched. On a layer those were up to three sorts at what is left of the surface, and one attack on the inhibitor.", "known_errors": "Such calculations failed our test of whether they predict a measured selectivity. A kinetic rule, which we fixed beforehand, turned their energies into a call of growth on one surface, on the other, or with no selectivity. It was right for 22 of 50 published cases (44%), where always saying “no selectivity” is right for 25. Of the 25 selective cases it got 6 and had 3 backwards, and it called 9 of the other 25 selective. Where all the functionals agreed it was right for 19 of 38. On 24 further cases it got 11, as does that same guess. This tests the slabs, the energies and that rule together, and says nothing of any one energy's accuracy. The simpler comparisons of rates that are given here weren't tested themselves, and neither they nor the methods' agreement should be read as a forecast of whether or where a film grows. Each surface is one small, ideal patch, which is taken to stay as it is. A rate is that of the most reactive site that was found, however scarce, so a face with few such sites can seem as reactive as one with many. Steps, grain boundaries, dirt, later reactions, the precursor's decomposition in the gas and the growth of nuclei are left out, so a ratio of first steps' rates isn't a film's selectivity. This method's transition states missed our check against measurements: r²SCAN+rVV10 put 18 of 19, mostly of small molecules on silicon and metals, lower against the gas than experiments do, and was off by 0.38 eV on average (76% of their mean size, or 3.7 decades in a rate at 250 °C), and rev-vdW-DF2 by 0.30 eV (59%). A second check judged r²SCAN+rVV10's mean errors by pass marks that we fixed beforehand. Its measurements are mostly of small molecules, and its desorptions mostly of weakly bound ones, near 200 K. The 55 free-energy barriers to desorption from metals were 22% off, mostly too high, which passes, but is no better than guessing one value for all (rev-vdW-DF2 was 30% off, mostly too low, and misses). Without Au and Ag r²SCAN+rVV10's error is 32%, which would miss. The 31 on bare oxides and graphite were 18% off, which passes (rev-vdW-DF2 was 29% off, and misses). The 20 prefactors of desorption were 1.5 decades off, mostly too high, which only just passes, but is no better than guessing one value for all. The 16 free-energy barriers to a first reaction on metals were 26% off, mostly too low, which misses (rev-vdW-DF2 was 26% off, mostly too low, and misses). The 14 free-energy barriers to a layer's decomposition on metals were 51% off, mostly too high, which misses, and is no better than guessing one value for all (rev-vdW-DF2 was 50% off, and misses). The worst was four times too high, in a perfect layer that left its fragments no free site, and 3 more layers gave no value. The 10 chances that a precursor reacts at a collision were 4.2 decades off, too high in 8, which misses, and is no better than guessing one value for all (rev-vdW-DF2 was 4.0 decades off, too high in 8, and misses). About half of those references are our estimates from the dose that saturates a face, whereas the calculation is for its best site. The 12 chances that H₂ or CH₄ reacts at a collision with a metal were 1.6 decades off, too high in 12, which passes (rev-vdW-DF2 was 1.0 decades off, too high in 10, and passes). The 43 full layers' densities were 27% off, which misses. On metals the outcome was right for 42 of 43 molecules that react on heating, and 18 of 27 that leave whole, which misses. Another 5 of its slowest cases hadn't ended. No rate was checked for a precursor of Mo, Ru or Hf, on a native oxide, or for any precursor on a layer. The TiSi₂(001) slab isn't in its lowest form. The values here count from the slab as it was prepared, unless they say otherwise. We didn't test whether a state has taken a lower form. The SiO₂ slab isn't in its lowest form. The values here count from the slab as it was prepared, unless they say otherwise.", "definitions": "Energies are electronic ones, in eV, with no zero-point term. A binding energy, a top and a reaction energy count from the surface and the molecule apart, and are negative where they lie lower. A reaction's top is its highest saddle, or what stands in for one, and its products may lie higher still. Its barrier is that top above the whole molecule's bound state, as it's given. No barrier was searched between that state and the gas or a path's start, so the desorption barrier is taken as the binding's size. A reaction's values are those of the site where its path was followed, and its product may lie lower at another. A table of the fastest reaction's rates takes each method's own fastest at each temperature. But on a layer each reaction's way in from the gas was followed too, and gives the top where it's the harder step. A layer's loss counts from the intact layer, with any co-reactant apart. It's that of one of the better-held molecules, so a weaker one may go sooner, and the last ones later. A method that has no value for it is given r²SCAN+rVV10's in the fates. Those and the uptakes are a freshly dosed layer's, before any co-reactant. A star marks what is bound to the surface, and ·H a molecule or ligand that has taken up a hydrogen.", "rates": {"about": "Rates are by transition-state theory, from each named method's energies on r²SCAN+rVV10's structures, with a value for each temperature. The spread is the range of the methods' logarithms. rev-vdW-DF2 and optB88-vdW are close kin, so their agreement shows little. Gases are ideal, with their translation, rigid rotation, symmetry number and spin. Calculated vibrations are r²SCAN+rVV10's harmonic ones, of the whole molecule and of the surface's light atoms that it engages. A small imaginary one counts as real, and any under 50 cm⁻¹ is raised to that. Vibrations from the clean face are r²SCAN+rVV10's harmonic ones for the same sort of state without the inhibitor, so they leave out any entropy that crowding takes. Estimated vibrations come from a rule of ours, which turns a gas's rigid motions into soft vibrations and is fitted to calculated ones, so their prefactors are only typical ones. On 919 calculated states, most of them outside that fit, it misses the free energy's thermal part by 12% on average (about 13-fold in a rate at 280 °C), and by far more with bulky ligands, so it's shifted to match a like calculated state where there is one. Every site is taken to cover 0.2 nm², to match the calculated one, to ignore its neighbours and to trap each molecule that strikes it while it's empty. Desorption follows from that by detailed balance. “At once” marks a constant over kT/h, about 10¹³ s⁻¹, where this theory fails and no spread is given. A reaction's rate is how fast an unreacted site is converted for good, if that were its only reaction. A product can fall back until its by-product leaves, or until a further step uses it up, which is assumed to take a second. Only the time that a site spends unreacted is counted, so a rate can exceed that step's. A reaction with no barrier, whose product lies below the bound molecule, is taken straight from the gas, with no wait as that molecule, so its rate is an upper limit. A layer's group that leaves as a molecule counts as lost only once it's in the gas. An H atom that splits off an arriving molecule on a metal is assumed not to return. The rate includes the wait for a molecule, so it can't exceed the collisions, and methods that all reach that limit may still differ on the barrier. Tunnelling, other conformers and a weakly bound molecule's free gliding are left out, so the spread isn't the whole error. These are single steps on an ideal face, and not rates of growth.", "celsius": [250, 400, 550], "pressures_Pa": {"precursor": 10, "inhibitor": 100, "co-reactant": 100}}, "surfaces": {"TiSi₂(001)": {"is": "bare C54-TiSi₂(001)", "note": "This four-layer slab takes a slight (2×1) distortion, which is calculated and not a measured one.", "work_function_eV": {"r²SCAN+rVV10": 3.84}}, "SiO₂": {"is": "amorphous SiO₂ with 4.1 OH per nm²", "note": "This is one patch of 1.5 nm² of one glass, whose sites differ from each other and from other patches'. It has strained small rings, and hollows about 5 Å deep.", "slab's_band_edges_from_the_vacuum_eV": {"r²SCAN+rVV10": {"highest_filled": -8.15, "lowest_empty": -1.93}, "HSE06-D3(BJ)": {"highest_filled": -9.09, "lowest_empty": -1.75}}}}, "precursor_on_the_clean_surfaces": {"TiSi₂(001)": {"cell": "1.57 nm², 96 atoms before the gas, 3×3 k-points and 510 eV", "whole_molecule": {"held_by": "2 bonds between its Mo and the face's Si, 4 bonds between its Cl and the face's Ti and 2 bonds between its Cl and the face's Si", "shortest_distances_Å": {"its Mo to the face's Si": 2.5, "its Cl to the face's Ti": 2.34, "its Cl to the face's Si": 2.71}, "its_most_stretched_bond": "Mo–Cl, by 15%", "bader_charge_of_the_bound_molecule_e": -1.87, "binding_energy_eV": {"r²SCAN+rVV10": -7.48, "rev-vdW-DF2": -7.02, "optB88-vdW": -7.0, "spread": "0.48 eV (6%)"}, "vibrations": "calculated", "desorption": {"log10_prefactor_per_second_at_400_C": 18.8, "log10_rate_constant_per_second": {"r²SCAN+rVV10": [-51.9, -36.1, -26.2], "rev-vdW-DF2": [-47.4, -32.6, -23.3], "optB88-vdW": [-47.2, -32.5, -23.2], "spread": [4.7, 3.6, 3.0]}}}, "fastest_reaction_by_r²SCAN+rVV10_at_400_C": {"equation": "MoCl₅ → MoCl₃* + Cl* + Cl*, in which further bonds part too", "sort": "scission of its Mo–Cl bond", "lengths_at_its_top_Å": {"Mo–Cl, parting": 3.35}, "bader_charge_of_the_gas's_atoms_at_its_end_e": -2.12, "reaction_energy_eV": {"r²SCAN+rVV10": -7.87, "rev-vdW-DF2": -7.39, "optB88-vdW": -7.43, "spread": "0.48 eV (6%)"}, "vibrations": "calculated", "log10_prefactor_per_second_at_400_C": 12.6, "notes_on_the_results": {"doubts": ["Bonds other than its own changed too, and the energies include that."]}}}, "SiO₂": {"cell": "1.45 nm², 101 atoms before the gas, 1×1 k-points and 540 eV", "whole_molecule": {"held_by": "1 bond between its Mo and the face's O and 1 hydrogen bond between its Cl and the face's H", "shortest_distances_Å": {"its Mo to the face's O": 2.28, "its Cl to the face's H": 2.11}, "bader_charge_of_the_bound_molecule_e": -0.04, "binding_energy_eV": {"r²SCAN+rVV10": -1.08, "rev-vdW-DF2": -0.9, "optB88-vdW": -1.18, "HSE06-D3(BJ)": -1.15, "spread": "0.28 eV (26%)"}, "vibrations": "calculated", "desorption": {"log10_prefactor_per_second_at_400_C": 17.6, "log10_rate_constant_per_second": {"r²SCAN+rVV10": [8.3, 10.4, 11.7], "rev-vdW-DF2": [10.0, 11.7, 12.8], "optB88-vdW": [7.4, 9.7, 11.1], "HSE06-D3(BJ)": [7.6, 9.9, 11.3], "spread": [2.6, 2.0, 1.7]}}}, "fastest_reaction_by_r²SCAN+rVV10_at_400_C": {"equation": "O–H* + MoCl₅ → O–MoCl₄* + HCl", "doubts": ["Some of these results are doubtful; see the notes after them."], "sort": "exchange of its Cl with the face's O–H", "lengths_at_its_top_Å": {"O–H, parting": 1.83, "H–Cl, forming": 1.31, "Mo–O, forming": 1.96}, "reaction_energy_with_the_by_product_in_the_gas_eV": {"r²SCAN+rVV10": -0.2, "rev-vdW-DF2": -0.15, "optB88-vdW": -0.4, "HSE06-D3(BJ)": -0.35, "spread": "0.25 eV (125%)"}, "the_same_with_the_product_settled_to_a_lower_form_which_the_rates_do_not_use_eV": {"r²SCAN+rVV10": -0.67, "rev-vdW-DF2": -0.5, "optB88-vdW": -0.65, "HSE06-D3(BJ)": -0.72, "spread": "0.22 eV (33%)"}, "desorption_barrier_of_the_by_product_eV": {"r²SCAN+rVV10": 0.34, "rev-vdW-DF2": 0.31, "optB88-vdW": 0.4, "HSE06-D3(BJ)": 0.37, "spread": "0.09 eV (26%)"}, "vibrations": "calculated", "log10_prefactor_per_second_at_400_C": 13.3, "notes_on_the_results": {"doubts": ["Another proposed path, which might be lower, came to nothing in DFT."]}}, "other_reactions": [{"equation": "MoCl₅ → MoCl₄* + Cl*", "no_result": "DFT followed it, but its top, its product or its rate was unsound, so its values are left out. As calculated it wasn't clearly faster than those that are given, though it might be."}]}}, "inhibitor_on_the_clean_surfaces": {"SiO₂": {"cell": "1.45 nm², 101 atoms before the gas, 1×1 k-points and 540 eV", "whole_molecule": {"held_by": "2 hydrogen bonds between its O and the face's H", "shortest_distances_Å": {"its O to the face's H": 1.68}, "bader_charge_of_the_bound_molecule_e": 0.07, "binding_energy_eV": {"r²SCAN+rVV10": -1.42, "rev-vdW-DF2": -1.36, "optB88-vdW": -1.7, "HSE06-D3(BJ)": -1.54, "ωB97M-V": -1.47, "spread": "0.34 eV (24%)"}, "vibrations": "calculated", "desorption": {"log10_prefactor_per_second_at_400_C": 20.3, "log10_rate_constant_per_second": {"r²SCAN+rVV10": [7.8, 10.6, 12.4], "rev-vdW-DF2": [8.5, 11.1, 12.8], "optB88-vdW": [5.2, 8.5, 10.7], "HSE06-D3(BJ)": [6.7, 9.7, 11.6], "ωB97M-V": [7.4, 10.3, 12.1], "spread": [3.3, 2.6, 2.1]}}}, "fastest_reaction_by_r²SCAN+rVV10_at_400_C": {"equation": "O–H* + Si(nPr)(OMe)₃ → O–Si(nPr)(OMe)₂* + MeOH", "sort": "exchange of its OMe with the face's O–H", "lengths_at_its_top_Å": {"O–H, parting": 1.36, "Si–O, parting": 1.78, "H–O, forming": 1.08, "Si–O, forming": 2.09}, "reaction_energy_with_the_by_product_in_the_gas_eV": {"r²SCAN+rVV10": -0.9, "rev-vdW-DF2": -0.85, "optB88-vdW": -1.02, "HSE06-D3(BJ)": -1.0, "ωB97M-V": -0.91, "spread": "0.17 eV (19%)"}, "desorption_barrier_of_the_by_product_eV": {"r²SCAN+rVV10": 0.4, "optB88-vdW": 0.43, "HSE06-D3(BJ)": 0.33, "ωB97M-V": 0.39}, "vibrations": "calculated", "log10_prefactor_per_second_at_400_C": 12.0}}}, "inhibitor_layers": {"TiSi₂(001)": {"form": "a layer of SiC₅H₁₃O₂ and CH₃O from Si(nPr)(OMe)₃, held by Si–Si and O–Ti bonds (Si(nPr)(OMe)₃ → SiC₅H₁₃O₂* + CH₃O*)", "doubts": ["Some of these results are doubtful; see the notes after them."], "molecules_in_the_cell": 2, "height_Å": 4.7, "bonds_to_the_face_of_its_largest_fragment": {"Si–Si": {"for_each_molecule": 1.0, "mean_Å": 2.3}, "O–Ti": {"for_each_molecule": 1.5, "mean_Å": 2.22}}, "share_of_the_face_hidden_from_above": 0.78, "widest_opening_from_above_Å": 1.9, "widest_opening_with_one_missing_Å": 8.4, "energy_of_adding_the_first_eV": {"r²SCAN+rVV10": -2.63, "rev-vdW-DF2": -2.63, "optB88-vdW": -2.73, "spread": "0.10 eV (4%)"}, "loss_by_heat": {"equation": "C₅H₁₃O₂Si* → C₃H₇* + C₂H₆O₂Si*", "doubts": ["Some of these results are doubtful; see the notes after them."], "reaction_energy_eV": {"r²SCAN+rVV10": 0.93, "rev-vdW-DF2": 0.97, "optB88-vdW": 0.87, "spread": "0.10 eV (11%)"}, "vibrations": "calculated and estimated", "log10_rate_of_crossing_its_top_per_molecule_per_second": {"r²SCAN+rVV10": [-4.7, -0.7, 1.9], "rev-vdW-DF2": [-3.6, 0.2, 2.6], "optB88-vdW": [-4.7, -0.7, 1.9], "spread": [1.1, 0.9, 0.7]}, "notes_on_the_results": {"doubts": ["By r²SCAN+rVV10 at 400 °C its product mostly falls back, so its rate of crossing is an upper limit on its decomposing by this path.", "Bonds other than its own changed too, and the energies include that.", "In C₅H₁₃O₂Si* → C₃H₇* + C₂H₆O₂Si* nothing was followed to the gas. Its products lie where the path ended, which may be far above their lowest places. So the molecule may decompose nearly as fast as it crosses that top.", "Its molecules also rest on the face by a fully bonded N, O or S. Scissions at that atom weren't searched, so the layer may go far sooner than this."]}}, "notes_on_the_results": {"doubts": ["Its first molecule's energy is -2.63 eV in r²SCAN+rVV10, where the separate calculation of its reactions on the clean face gave -2.15, at another site or in another pose or cell."]}}, "SiO₂": {"form": "a layer of SiC₅H₁₃O₂ from Si(nPr)(OMe)₃, held by Si–O bonds, in place of some of the face's H (Si(nPr)(OMe)₃ + H* → SiC₅H₁₃O₂* + CH₄O)", "molecules_in_the_cell": 4, "molecules_per_nm2": 2.8, "height_Å": 4.7, "bonds_to_the_face": {"Si–O": {"for_each_molecule": 1.0, "mean_Å": 1.64}}, "hydrogen_bonds": {"the face's O–H to its O": {"for_each_molecule": 0.2, "mean_Å": 1.66}}, "share_of_the_face_hidden_from_above": 0.97, "widest_opening_from_above_Å": 0.7, "widest_opening_with_one_missing_Å": 4.2, "face's_protons_left_in_the_cell": {"O–H": 2}, "energy_of_adding_the_first_eV": {"r²SCAN+rVV10": -0.97, "rev-vdW-DF2": -0.94, "optB88-vdW": -1.12, "HSE06-D3(BJ)": -1.1, "ωB97M-V": -1.0, "spread": "0.18 eV (19%)"}, "loss_by_heat": {"equation": "C₅H₁₃O₂Si* + H* → C₃H₈ + C₂H₆O₂Si*", "doubts": ["The step C₅H₁₃O₂Si* + H* → C₃H₈ + C₂H₆O₂Si* uses up a cell's 2 remaining acidic H, so by itself it can take at most 2 of its 4 molecules, and only thins the layer.", "Some of these results are doubtful; see the notes after them."], "reaction_energy_with_the_by_product_in_the_gas_eV": {"r²SCAN+rVV10": -0.63, "rev-vdW-DF2": -0.66, "optB88-vdW": -0.49, "HSE06-D3(BJ)": -0.66, "ωB97M-V": -0.55, "spread": "0.17 eV (27%)"}, "vibrations": "calculated", "log10_rate_per_molecule_per_second": {"r²SCAN+rVV10": [-11.5, -6.1, -2.7], "rev-vdW-DF2": [-10.9, -5.7, -2.3], "optB88-vdW": [-11.9, -6.5, -3.0], "HSE06-D3(BJ)": [-12.1, -6.6, -3.1], "ωB97M-V": [-13.3, -7.5, -3.8], "spread": [1.8, 1.5]}, "notes_on_the_results": {"doubts": ["A stretch of its way has no located saddle, and a higher one may lie there.", "The step C₅H₁₃O₃Si* + H* → C₅H₁₄O₃Si uses up a cell's 2 remaining acidic H, so by itself it can take at most 2 of its 4 molecules, and only thins the layer.", "The layer is crowded, in that its weakest molecule gains 0.3 eV less than a lone one in r²SCAN+rVV10. Any one molecule's loss can relieve that, so a fast loss may only thin the layer."]}}, "loss_by_H₂": {"equation": "C₅H₁₃O₂Si* + H₂ → C₅H₁₄O₂Si + H*", "doubts": ["Some of these results are doubtful; see the notes after them."], "reaction_energy_with_the_by_product_in_the_gas_eV": {"r²SCAN+rVV10": 2.1, "rev-vdW-DF2": 1.87, "optB88-vdW": 2.33, "HSE06-D3(BJ)": 1.99, "ωB97M-V": 2.19, "spread": "0.46 eV (22%)"}, "vibrations": "calculated", "log10_rate_per_molecule_per_second": {"r²SCAN+rVV10": [-22.1, -16.5, -12.9], "rev-vdW-DF2": [-21.6, -16.1, -12.6], "optB88-vdW": [-22.2, -16.6, -13.0], "HSE06-D3(BJ)": [-22.1, -16.5, -12.9], "ωB97M-V": [-22.9, -17.1, -13.5], "spread": [1.0, 0.9]}, "notes_on_the_results": {"doubts": ["This is of H₂'s binding. No bound state of the whole molecule was found.", "The layer is crowded, in that its weakest molecule gains 0.3 eV less than a lone one in r²SCAN+rVV10. Any one molecule's loss can relieve that, so a fast loss may only thin the layer."]}}, "notes_on_the_results": {"doubts": ["By r²SCAN+rVV10 this form wouldn't be taken up in 100 s at 100 Pa and then stay for a second, between 100 and 300 °C, so the layer may not form."]}}}, "precursor_on_a_full_layer": {"TiSi₂(001)": {"note": "These take the layer as given, though r²SCAN+rVV10 doesn't show it to stay at 400 or 550 °C.", "cell": "1.57 nm², with 148 atoms in the slab and its layer, 2×2 k-points and a cutoff of 540 eV", "doubts": ["Some of these results are doubtful; see the notes after them."], "not_searched": ["No further reaction was searched, since in the learned potential the precursor reacts freely with the face itself."], "whole_molecule": {"held_by": "bonding of its Mo to the face's Si, bonding of its Cl to the face's Ti and bonding of its Cl to the face's Si", "shortest_distances_Å": {"its Cl to the face's Ti": 2.51, "its Mo to the face's Si": 2.53}, "height_of_its_Mo_above_the_undisturbed_layer's_highest_heavy_atom_Å": -1.9, "binding_energy_eV": {"r²SCAN+rVV10": -5.31, "rev-vdW-DF2": -5.0, "optB88-vdW": -5.04, "spread": "0.31 eV (6%)"}, "vibrations": "estimated", "desorption": {"log10_prefactor_per_second_at_400_C": 19.4, "log10_rate_constant_per_second": {"r²SCAN+rVV10": [-30.9, -19.7, -12.6], "rev-vdW-DF2": [-27.9, -17.4, -10.7], "optB88-vdW": [-28.4, -17.7, -11.0], "spread": [3.0, 2.3, 1.9]}}}, "fastest_reaction_by_r²SCAN+rVV10_at_400_C": {"equation": "MoCl₅ → its products* (Mo–Cl parted)", "doubts": ["Some of these results are doubtful; see the notes after them."], "sort": "the reaction of a pose as DFT relaxed it", "reaction_energy_eV": {"r²SCAN+rVV10": -5.53, "rev-vdW-DF2": -5.09, "optB88-vdW": -5.15, "spread": "0.44 eV (8%)"}, "vibrations": "estimated", "notes_on_the_results": {"doubts": ["No barrier was found on the path to its product, so its rate is an upper limit.", "That nothing hinders its way from the gas is the learned potential's finding alone."]}}, "other_reactions": [{"equation": "MoCl₅ → MoCl₄* + Cl*", "doubts": ["Some of these results are doubtful; see the notes after them."], "r²SCAN+rVV10": {"reaction_energy_eV": -5.58}, "notes_on_the_results": {"doubts": ["At 400 °C its product mostly falls back.", "Its saddle wasn't followed down to the reactants and the products.", "The search moved inhibitors by up to 2.6 Å across the face, and the energies include that. No barrier to those moves was calculated, so the layer may block more than this shows.", "Other bonds changed too, or an inhibitor was pushed up, and the energies include that."]}}], "notes_on_the_results": {"doubts": ["The search moved inhibitors by up to 1.8 Å across the face, and the energies include that. No barrier to those moves was calculated, so the layer may block more than this shows.", "Other bonds changed too, or an inhibitor was pushed up, and the energies include that."]}}, "SiO₂": {"note": "These take the layer as given, though r²SCAN+rVV10 doesn't show it to stay at 250 or 400 or 550 °C.", "cell": "1.45 nm², with 181 atoms in the slab and its layer, 1×1 k-points and a cutoff of 540 eV", "not_searched": ["The clean face's reaction MoCl₅ → MoCl₄* + Cl* wasn't searched here."], "whole_molecule": {"held_by": "no bond or hydrogen bond, going by distances", "shortest_distances_Å": {"its Cl to an inhibitor's H": 2.76}, "height_of_its_Mo_above_the_undisturbed_layer's_highest_heavy_atom_Å": 1.6, "bader_charge_of_the_bound_molecule_e": -0.02, "binding_energy_eV": {"r²SCAN+rVV10": -0.54, "rev-vdW-DF2": -0.48, "optB88-vdW": -0.68, "HSE06-D3(BJ)": -0.62, "spread": "0.20 eV (37%)"}, "vibrations": "estimated", "desorption": {"log10_rate_constant_per_second": {"r²SCAN+rVV10": [12.7, "at once", "at once"], "rev-vdW-DF2": ["at once", "at once", "at once"], "optB88-vdW": [11.4, 12.6, "at once"], "HSE06-D3(BJ)": [11.9, 13.0, "at once"]}}}, "other_reactions": [{"equation": "O–H* + MoCl₅ → O–MoCl₄* + HCl", "doubts": ["Its way in between the inhibitors wasn't followed all the way from the gas, and may have a higher point."], "r²SCAN+rVV10": {"reaction_energy_with_the_by_product_in_the_gas_eV": 1.54}, "notes_on_the_results": {"doubts": ["In DFT its products didn't keep the equation's bonds while they lay together on the surface, so only their energy apart is given."]}}]}}, "precursor_on_a_layer_with_one_molecule_missing": {"TiSi₂(001)": {"note": "These take the layer as given, though r²SCAN+rVV10 doesn't show it to stay at 400 or 550 °C.", "cell": "1.57 nm², with 122 atoms in the slab and its layer, 2×2 k-points and a cutoff of 540 eV", "not_searched": ["No further reaction was searched, since in the learned potential the precursor reacts freely with the face itself."], "whole_molecule": {"held_by": "bonding of its Mo to the face's Si, bonding of its Cl to the face's Ti and bonding of its Cl to the face's Si", "shortest_distances_Å": {"its Cl to the face's Ti": 2.35, "its Mo to the face's Si": 2.51}, "height_of_its_Mo_above_the_undisturbed_layer's_highest_heavy_atom_Å": -1.7, "bader_charge_of_the_bound_molecule_e": -2.0, "binding_energy_eV": {"r²SCAN+rVV10": -8.01, "rev-vdW-DF2": -7.5, "optB88-vdW": -7.58, "spread": "0.51 eV (6%)"}, "vibrations": "estimated", "desorption": {"log10_prefactor_per_second_at_400_C": 19.4, "log10_rate_constant_per_second": {"r²SCAN+rVV10": [-57.0, -39.9, -29.1], "rev-vdW-DF2": [-52.1, -36.1, -26.0], "optB88-vdW": [-52.9, -36.7, -26.5], "spread": [4.9, 3.8, 3.1]}}}}, "SiO₂": {"note": "These take the layer as given, though r²SCAN+rVV10 doesn't show it to stay at 250 or 400 or 550 °C.", "cell": "1.45 nm², with 161 atoms in the slab and its layer, 1×1 k-points and a cutoff of 540 eV", "not_searched": ["The clean face's reaction MoCl₅ → MoCl₄* + Cl* wasn't searched here."], "whole_molecule": {"held_by": "bonding of its Mo to the face's O", "shortest_distances_Å": {"its Mo to the face's O": 2.37}, "height_of_its_Mo_above_the_undisturbed_layer's_highest_heavy_atom_Å": -2.2, "bader_charge_of_the_bound_molecule_e": -0.08, "binding_energy_eV": {"r²SCAN+rVV10": -1.16, "rev-vdW-DF2": -0.99, "optB88-vdW": -1.34, "HSE06-D3(BJ)": -1.22, "spread": "0.35 eV (30%)"}, "vibrations": "estimated", "desorption": {"log10_prefactor_per_second_at_400_C": 18.0, "log10_rate_constant_per_second": {"r²SCAN+rVV10": [7.3, 9.7, 11.2], "rev-vdW-DF2": [8.9, 10.9, 12.2], "optB88-vdW": [5.5, 8.3, 10.1], "HSE06-D3(BJ)": [6.7, 9.2, 10.8], "spread": [3.4, 2.6, 2.1]}}}, "fastest_reaction_by_r²SCAN+rVV10_at_400_C": {"equation": "O–H* + MoCl₅ → O–MoCl₄* + HCl", "sort": "exchange of its Cl with the face's O–H", "lengths_at_its_top_Å": {"O–H, parting": 1.52, "H–Cl, forming": 1.36, "Mo–O, forming": 1.9}, "vibrations": "calculated and from the clean face and estimated", "log10_prefactor_per_second_at_400_C": 13.2}, "other_reactions": [{"equation": "O–[C₅H₁₃O₂Si]* + MoCl₅ → O–MoCl₄* + [C₅H₁₃O₂Si]Cl, where the inhibitor's group is in square brackets"}]}}, "comparison": {"about": "These are calculated steps on ideal slabs, and no forecast of whether or where a film grows, even where the methods agree. A rule that we built on such steps called 22 of 50 published cases of selective deposition rightly (44%), where always saying “no selectivity” gets 25. What follows comes from the same states as the rates above. The precursor's uptake is how often an empty site gains it for at least a second. Where the bound molecule stays that long, every collision is assumed to count, less any that a calculated saddle before that state turns back. Otherwise it's the collisions times the chance of its likeliest reaction that leaves its central atom there. It has a range where a product can fall back or carry that atom off, or where the whole molecule, if it ignored its neighbours, would fill most sites but leaves within a second, as the further step that uses that state up takes a second or no time. Where r²SCAN+rVV10 has a by-product leave within that second, its calculated exit is the further step, and gives no range. By our own criterion the inhibitor stays where a lone molecule takes the layer's form within 100 s at 100 Pa, and then can't return to the gas within a second. A form that loses an H to a metal, or an acidic one to a bare metallic nitride's N or a metal's adsorbed O (whose hop to the metal is assumed), stays instead unless it's over 0.2 eV uphill in free energy, with that H adsorbed or gone as H₂ at 0.1 Pa, and always where we lack the H's energy. The layer is then taken to be complete, unless heat removes one of its molecules, or takes one over the top of a scission on a metal (other than a β hydrogen's), within a second, which may only thin it, and the precursor then has no rate. Nor has it where a form that wouldn't last crosses such a top, or loses one of two fragments other than H, sooner than it returns to the gas. Otherwise, where no form stays the surface is taken to be clean, though a few molecules may still break there, and where only another form does, whose layer wasn't calculated, the precursor has no rate. A layer is full by our own cut-off on what a further molecule gains, and a missing molecule's site is as it was before the inhibitor came. Further bonds, cross-links and reactions of a molecule's leftover ligands are left out, and only a few sorts of loss were searched. A form that has given off a by-product is assumed not to return, though on a hydroxylated oxide it might, by taking a neighbouring OH's proton.", "the_inhibitor's_fate": {"TiSi₂(001)": {"note": "These leave out a possible way of decomposing, which wasn't searched.", "r²SCAN+rVV10": ["stays", "doesn't stay but may leave fragments", "doesn't stay but may leave fragments"], "rev-vdW-DF2": ["stays", "doesn't stay but may leave fragments", "doesn't stay but may leave fragments"], "optB88-vdW": ["stays", "stays in another form", "doesn't stay but may leave fragments"]}, "SiO₂": {"r²SCAN+rVV10": ["reacts too slowly to stay", "reacts too slowly to stay", "reacts too slowly to stay"], "rev-vdW-DF2": ["reacts too slowly to stay", "reacts too slowly to stay", "reacts too slowly to stay"], "optB88-vdW": ["stays", "stays", "reacts too slowly to stay"], "HSE06-D3(BJ)": ["reacts too slowly to stay", "reacts too slowly to stay", "reacts too slowly to stay"], "ωB97M-V": ["reacts too slowly to stay", "reacts too slowly to stay", "reacts too slowly to stay"]}}, "log10_of_the_precursor's_uptake_on_TiSi₂(001)_over_that_on_SiO₂": {"without the inhibitor": {"r²SCAN+rVV10": [1.0, 1.8, 2.2], "rev-vdW-DF2": [2.0, 2.5, 2.8], "optB88-vdW": [0.0, 0.4, 1.0], "spread": [2.0, 2.1, 1.8]}}, "at_400_C": {"the inhibitor": "By r²SCAN+rVV10, on TiSi₂(001) the inhibitor doesn't stay but may leave fragments, and on SiO₂ it reacts too slowly to stay. On TiSi₂(001) the inhibitor might stay by a reaction that was only partly calculated. On SiO₂ the inhibitor would react in about 10^3.2 s, so a longer dose or a slightly lower barrier would leave some of it. By optB88-vdW, on TiSi₂(001) it stays in another form. By optB88-vdW, on SiO₂ it stays.", "without the inhibitor": "By r²SCAN+rVV10, on TiSi₂(001) the precursor binds by 7.5 eV and stays, and is assumed to be taken up at every collision, which is an upper limit, as any barrier on its way in is left out. On SiO₂ the precursor is taken up by reacting (O–H* + MoCl₅ → O–MoCl₄* + HCl), at about 10^2 s⁻¹. On SiO₂ that reaction may have an easier way than the one that is given, so the rate may be too low. Its calculated uptake is at least tenfold faster on TiSi₂(001) by r²SCAN+rVV10 and rev-vdW-DF2, but within tenfold on the two by optB88-vdW. It's over 1 s⁻¹ on both by all 3 methods."}}, "run_times": {"about": "Measured hours of all the calculations that this pair draws on, most of which other records share. A card is a GPU.", "programs": ["dft", "dft", "PET-MAD-S 1.6.0", "dft-python", "simple-dftd3 1.7"], "r²SCAN+rVV10": {"core_hours": 2270.58}, "rev-vdW-DF2": {"core_hours": 111.56}, "optB88-vdW": {"core_hours": 100.01}, "HSE06-D3(BJ)": {"core_hours": 1.59, "card_hours": 0.29}, "ωB97M-V": {"core_hours": 0.5, "card_hours": 0.23}, "searches, and other runs": {"core_hours": 653.16, "card_hours": 0.18}}}